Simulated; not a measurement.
{"formula": "Sr2Mg4AgAu3", "space_group": "P-4m2", "property": "plasma frequency and Fermi velocity", "method": {"name": "r²SCAN", "program": "The DFT code and BoltzTraP2 26.3.1", "known_error": "In our tests on 28 metals, its plasma frequencies missed the measured ones by 13% in the median and were mostly too high, most of all in the magnets Fe and FeSn, at 1.7 and 2.6 times the measured."}, "notes": ["BoltzTraP2 interpolated the bands from 228 irreducible k-points. The sums over the Fermi surface are at 300 K, without spin–orbit coupling. The plasma frequency is Drude's, unscreened. All electrons are taken to have one mean free path λ, which isn't calculated. Correlations that make electrons heavier are left out."], "structure": {"cell": {"a": 4.701, "c": 10.888}, "sites": [["Sr", "2g", 0, 0.5, 0.2598], ["Mg", "1a", 0, 0, 0], ["Mg", "1b", 0.5, 0.5, 0], ["Mg", "2g", 0, 0.5, 0.6215], ["Ag", "1c", 0.5, 0.5, 0.5], ["Au", "1d", 0, 0, 0.5], ["Au", "2g", 0, 0.5, 0.8666]], "relaxed_in": "r²SCAN", "starting_structure": "a calculated one from the Alexandria database"}, "values": {"plasma_frequency_eV": 4.89, "rms_fermi_velocity_1e5_m_per_s": 6.82, "resistivity_times_mean_free_path_1e-16_ohm_m2": 15.1, "lowest_plasma_frequency_eV": 4.02, "highest_plasma_frequency_eV": 5.27, "resistivity_times_mean_free_path_along_best_axis_1e-16_ohm_m2": 12.7, "resistivity_times_mean_free_path_along_worst_axis_1e-16_ohm_m2": 24.4}, "ground_state": {"method": "r²SCAN", "program": "dft", "energy_above_hull_meV_per_atom": 46, "magnetic_order": "none"}, "notes_on_the_results": {"notes": ["The plasma frequency is 5.27 eV in the ab plane and 4.02 along c, with a root mean square of 4.89. On their own k-mesh, these sums have 0.47 states per eV and atom at the Fermi level.", "The resistivity times λ is 12.7 × 10⁻¹⁶ Ω m² in the ab plane and 24.4 along c, with a harmonic mean of 15.1."]}, "run_times": {"this_property": ["r²SCAN single point with band energies (10 atoms, 196 k-points, bands at 40 k-points): 32 s on 4 vCPUs (AMD EPYC).", "r²SCAN single point with band energies, 4 runs (10 atoms, 196 k-points): from 13 s (bands at 93 k-points) to 28 s (bands at 320 k-points) on 16 vCPUs (AMD EPYC), summing to 85 s.", "BoltzTraP2, band interpolation and Boltzmann transport, 3 runs (10 atoms, 10 bands): from 7 s (40 irreducible k-points) to 10 s (228 irreducible k-points) on 4 vCPUs (AMD EPYC), summing to 27 s.", "Together these used 27 vCPU-minutes."]}}